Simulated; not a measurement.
{"material": "amorphous La₀.₇Ca₀.₃O₁.₃₅ on GaN", "family": "amorphous insulators on GaN and silicon carbide", "design": {"channel": "GaN", "host": "La", "guest": "Ca", "share": 0.3, "nitrogen": 0}, "what": "one periodic stack of amorphous La₀.₇Ca₀.₃O₁.₃₅ and GaN(0001), with two interfaces", "formula": "Ca13Ga120La30H18N120O67", "method": "Quenched from the melt with the learned potential PET-MAD, and partly relaxed in r²SCAN with the channel's inner planes held. The barriers use this stack's line-up, HSE06 edges for the channel, and dielectric-dependent PBE0 edges for the vibrating glass. The channel is two mirrored halves, whose backs are capped with hydrogen and face each other across a gap.", "check_against_measurements": {"summary": "Barriers for holes were compared with 18 photoemission values from three groups, mostly of simple oxides on GaN. A change of insulator within one group's values was 0.63 eV off, against 1.03 eV for predicting no change, but among the metal oxides alone it was hardly better than predicting no change. Barriers for electrons failed the same check (1.6 eV off, no better than no change), and oxynitrides, the interface's own dipole and the other properties are unchecked.", "properties": {"barrier for holes": {"bar": "missed, with an error in a change of 0.63 eV, where 0.5 was allowed and predicting no change gives 1.03", "least_change_taken_as_resolved": "0.65 eV"}}, "failed": {"barrier for electrons": "an error in a change of 1.63 eV, against a bar of 0.50 and 1.60 for predicting no change"}}, "known_limit": "Against 12 measured cases on GaN and SiC, ten of this method's conduction edges were within about 0.8 eV, as often high as low. MgO's was about 3 eV too low, and that of an oxide of Al and Ti 1.5 eV too high. So a change in the barrier for electrons between insulators was no better than predicting none.", "caveats": ["By our own rule, a cell is partly crystallised if its cations' strongest Bragg peak is over half a perfect crystal's. Glassy ones have 0.15 to 0.4 of it, and some lie between.", "The hybrid's gaps of these glasses can miss those of real films by about 2 eV either way. Silica's is 9.9 eV against a measured 8.9 (Afanas'ev and Stesmans, 2000), and MgO's barriers on GaN are 2.3 eV for holes and 0.1 for electrons, against a measured 1.2 and 2.8 (Supardan and colleagues, 2019)."], "against_photoemission": "This very pair wasn't compared. In the check's La₂O₃ on GaN, the barrier for holes is 0.97 eV below one group's measured value. This design may miss by another amount.", "quench_ps": 13.8, "partly_crystallised": false, "strongest_bragg_peak_of_the_cations": 0.427, "barriers_ev": {"electrons": 1.535, "holes": 0.249}, "r2scan_gap_at_one_k_point_ev": 1.726, "largest_force_left_ev_angstrom": 0.371, "structure_from_learned_potential": {"lattice_angstrom": [[9.567, 5.524, 0.0], [-9.567, 5.524, 0.0], [0.0, 0.0, 49.233]], "sites_fractional": [["Ga", 0.9968, 0.5054, 0.5715], ["Ga", 0.1666, 0.8315, 0.5715], ["Ga", 0.981, 0.9811, 0.5684], ["Ga", 0.1611, 0.3315, 0.5619], ["Ga", 0.3267, 0.6599, 0.5707], ["Ga", 0.331, 0.1733, 0.5712], ["Ga", 0.501, 0.5051, 0.5702], ["Ga", 0.6807, 0.8305, 0.5663], ["Ga", 0.5113, 0.9976, 0.5722], ["Ga", 0.6605, 0.3293, 0.5716], ["Ga", 0.8327, 0.6787, 0.5667], ["Ga", 0.8434, 0.1689, 0.5715], ["N", 0.1656, 0.6673, 0.5571], ["N", 0.3392, 0.0035, 0.5601], ["N", 0.1547, 0.1576, 0.5583], ["N", 0.3315, 0.4964, 0.5563], ["N", 0.5043, 0.8265, 0.5586], ["N", 0.4971, 0.3353, 0.5574], ["N", 0.6623, 0.661, 0.5537], ["N", 0.8324, 0.0045, 0.5548], ["N", 0.6731, 0.1674, 0.5584], ["N", 0.8272, 0.503, 0.5584], ["N", 0.008, 0.8337, 0.5549], ["N", 0.9986, 0.3402, 0.5562], ["Ga", 0.166, 0.6667, 0.5175], ["Ga", 0.3343, 0.0001, 0.5185], ["Ga", 0.1658, 0.1637, 0.5165], ["Ga", 0.3355, 0.5019, 0.5162], ["Ga", 0.5002, 0.8328, 0.5176], ["Ga", 0.5004, 0.334, 0.5176], ["Ga", 0.6659, 0.6655, 0.5151], ["Ga", 0.8334, 0.0016, 0.5158], ["Ga", 0.6674, 0.1666, 0.5181], ["Ga", 0.8321, 0.4997, 0.5178], ["Ga", 0.0018, 0.8331, 0.5159], ["Ga", 0.9973, 0.3343, 0.5162], ["N", 0.0, 0.5, 0.5041], ["N", 0.1667, 0.8333, 0.5041], ["N", 0.0, 0.0, 0.5041], ["N", 0.1667, 0.3333, 0.5041], ["N", 0.3333, 0.6667, 0.5041], ["N", 0.3333, 0.1667, 0.5041], ["N", 0.5, 0.5, 0.5041], ["N", 0.6667, 0.8333, 0.5041], ["N", 0.5, 0.0, 0.5041], ["N", 0.6667, 0.3333, 0.5041], ["N", 0.8333, 0.6667, 0.5041], ["N", 0.8333, 0.1667, 0.5041], ["Ga", 0.0, 0.5, 0.4644], ["Ga", 0.1667, 0.8333, 0.4644], ["Ga", 0.0, 0.0, 0.4644], ["Ga", 0.1667, 0.3333, 0.4644], ["Ga", 0.3333, 0.6667, 0.4644], ["Ga", 0.3333, 0.1667, 0.4644], ["Ga", 0.5, 0.5, 0.4644], ["Ga", 0.6667, 0.8333, 0.4644], ["Ga", 0.5, 0.0, 0.4644], ["Ga", 0.6667, 0.3333, 0.4644], ["Ga", 0.8333, 0.6667, 0.4644], ["Ga", 0.8333, 0.1667, 0.4644], ["N", 0.1667, 0.6667, 0.4514], ["N", 0.3333, 1.0, 0.4514], ["N", 0.1667, 0.1667, 0.4514], ["N", 0.3333, 0.5, 0.4514], ["N", 0.5, 0.8333, 0.4514], ["N", 0.5, 0.3333, 0.4514], ["N", 0.6667, 0.6667, 0.4514], ["N", 0.8333, 1.0, 0.4514], ["N", 0.6667, 0.1667, 0.4514], ["N", 0.8333, 0.5, 0.4514], ["N", 0.0, 0.8333, 0.4514], ["N", 1.0, 0.3333, 0.4514], ["Ga", 0.1667, 0.6667, 0.4116], ["Ga", 0.3333, 1.0, 0.4116], ["Ga", 0.1667, 0.1667, 0.4116], ["Ga", 0.3333, 0.5, 0.4116], ["Ga", 0.5, 0.8333, 0.4116], ["Ga", 0.5, 0.3333, 0.4116], ["Ga", 0.6667, 0.6667, 0.4116], ["Ga", 0.8333, 1.0, 0.4116], ["Ga", 0.6667, 0.1667, 0.4116], ["Ga", 0.8333, 0.5, 0.4116], ["Ga", 0.0, 0.8333, 0.4116], ["Ga", 1.0, 0.3333, 0.4116], ["N", 0.0, 0.5, 0.3986], ["N", 0.1667, 0.8333, 0.3986], ["N", 0.0, 0.0, 0.3986], ["N", 0.1667, 0.3333, 0.3986], ["N", 0.3333, 0.6667, 0.3986], ["N", 0.3333, 0.1667, 0.3986], ["N", 0.5, 0.5, 0.3986], ["N", 0.6667, 0.8333, 0.3986], ["N", 0.5, 0.0, 0.3986], ["N", 0.6667, 0.3333, 0.3986], ["N", 0.8333, 0.6667, 0.3986], ["N", 0.8333, 0.1667, 0.3986], ["Ga", 0.0, 0.5, 0.3589], ["Ga", 0.1667, 0.8333, 0.3589], ["Ga", 0.0, 0.0, 0.3589], ["Ga", 0.1667, 0.3333, 0.3589], ["Ga", 0.3333, 0.6667, 0.3589], ["Ga", 0.3333, 0.1667, 0.3589], ["Ga", 0.5, 0.5, 0.3589], ["Ga", 0.6667, 0.8333, 0.3589], ["Ga", 0.5, 0.0, 0.3589], ["Ga", 0.6667, 0.3333, 0.3589], ["Ga", 0.8333, 0.6667, 0.3589], ["Ga", 0.8333, 0.1667, 0.3589], ["N", 0.1667, 0.6667, 0.3459], ["N", 0.3333, 1.0, 0.3459], ["N", 0.1667, 0.1667, 0.3459], ["N", 0.3333, 0.5, 0.3459], ["N", 0.5, 0.8333, 0.3459], ["N", 0.5, 0.3333, 0.3459], ["N", 0.6667, 0.6667, 0.3459], ["N", 0.8333, 1.0, 0.3459], ["N", 0.6667, 0.1667, 0.3459], ["N", 0.8333, 0.5, 0.3459], ["N", 0.0, 0.8333, 0.3459], ["N", 1.0, 0.3333, 0.3459], ["H", 0.3333, 1.0, 0.3252], ["H", 0.1667, 0.1667, 0.3252], ["H", 0.3333, 0.5, 0.3252], ["H", 0.5, 0.8333, 0.3252], ["H", 0.6667, 0.6667, 0.3252], ["H", 0.6667, 0.1667, 0.3252], ["H", 0.8333, 0.5, 0.3252], ["H", 0.0, 0.8333, 0.3252], ["H", 1.0, 0.3333, 0.3252], ["Ga", 0.0053, 0.4935, 0.9976], ["Ga", 0.1532, 0.8165, 0.9977], ["Ga", 0.0042, 0.003, 0.9989], ["Ga", 0.1671, 0.3297, 0.0064], ["Ga", 0.339, 0.6713, 0.9986], ["Ga", 0.3397, 0.156, 0.9993], ["Ga", 0.4934, 0.4885, 0.9993], ["Ga", 0.6756, 0.8267, 0.9982], ["Ga", 0.4985, 0.9971, 0.0094], ["Ga", 0.6739, 0.339, 0.9978], ["Ga", 0.8335, 0.6643, 0.008], ["Ga", 0.8241, 0.1536, 0.9978], ["N", 0.168, 0.6607, 0.0124], ["N", 0.3229, 0.983, 0.0141], ["N", 0.1757, 0.1657, 0.013], ["N", 0.3326, 0.5013, 0.013], ["N", 0.5098, 0.8329, 0.0131], ["N", 0.5027, 0.3271, 0.0127], ["N", 0.6607, 0.6553, 0.0138], ["N", 0.835, 0.996, 0.0128], ["N", 0.6665, 0.169, 0.013], ["N", 0.8418, 0.4996, 0.0131], ["N", 0.9994, 0.8349, 0.0136], ["N", 0.9939, 0.3213, 0.0124], ["Ga", 0.1668, 0.6661, 0.0519], ["Ga", 0.3295, 0.9979, 0.0538], ["Ga", 0.1678, 0.1652, 0.0532], ["Ga", 0.3346, 0.5017, 0.0532], ["Ga", 0.5013, 0.8306, 0.0535], ["Ga", 0.5007, 0.3326, 0.0522], ["Ga", 0.6642, 0.6655, 0.0536], ["Ga", 0.8336, 0.9997, 0.0521], ["Ga", 0.6695, 0.1699, 0.0534], ["Ga", 0.8345, 0.4979, 0.0533], ["Ga", 0.0022, 0.8357, 0.0535], ["Ga", 0.9978, 0.332, 0.0528], ["N", 0.0, 0.5, 0.0658], ["N", 0.1667, 0.8333, 0.0658], ["N", 0.0, 0.0, 0.0658], ["N", 0.1667, 0.3333, 0.0658], ["N", 0.3333, 0.6667, 0.0658], ["N", 0.3333, 0.1667, 0.0658], ["N", 0.5, 0.5, 0.0658], ["N", 0.6667, 0.8333, 0.0658], ["N", 0.5, 0.0, 0.0658], ["N", 0.6667, 0.3333, 0.0658], ["N", 0.8333, 0.6667, 0.0658], ["N", 0.8333, 0.1667, 0.0658], ["Ga", 0.0, 0.5, 0.1055], ["Ga", 0.1667, 0.8333, 0.1055], ["Ga", 0.0, 0.0, 0.1055], ["Ga", 0.1667, 0.3333, 0.1055], ["Ga", 0.3333, 0.6667, 0.1055], ["Ga", 0.3333, 0.1667, 0.1055], ["Ga", 0.5, 0.5, 0.1055], ["Ga", 0.6667, 0.8333, 0.1055], ["Ga", 0.5, 0.0, 0.1055], ["Ga", 0.6667, 0.3333, 0.1055], ["Ga", 0.8333, 0.6667, 0.1055], ["Ga", 0.8333, 0.1667, 0.1055], ["N", 0.1667, 0.6667, 0.1185], ["N", 0.3333, 1.0, 0.1185], ["N", 0.1667, 0.1667, 0.1185], ["N", 0.3333, 0.5, 0.1185], ["N", 0.5, 0.8333, 0.1185], ["N", 0.5, 0.3333, 0.1185], ["N", 0.6667, 0.6667, 0.1185], ["N", 0.8333, 1.0, 0.1185], ["N", 0.6667, 0.1667, 0.1185], ["N", 0.8333, 0.5, 0.1185], ["N", 0.0, 0.8333, 0.1185], ["N", 1.0, 0.3333, 0.1185], ["Ga", 0.1667, 0.6667, 0.1583], ["Ga", 0.3333, 1.0, 0.1583], ["Ga", 0.1667, 0.1667, 0.1583], ["Ga", 0.3333, 0.5, 0.1583], ["Ga", 0.5, 0.8333, 0.1583], ["Ga", 0.5, 0.3333, 0.1583], ["Ga", 0.6667, 0.6667, 0.1583], ["Ga", 0.8333, 1.0, 0.1583], ["Ga", 0.6667, 0.1667, 0.1583], ["Ga", 0.8333, 0.5, 0.1583], ["Ga", 0.0, 0.8333, 0.1583], ["Ga", 1.0, 0.3333, 0.1583], ["N", 0.0, 0.5, 0.1713], ["N", 0.1667, 0.8333, 0.1713], ["N", 0.0, 0.0, 0.1713], ["N", 0.1667, 0.3333, 0.1713], ["N", 0.3333, 0.6667, 0.1713], ["N", 0.3333, 0.1667, 0.1713], ["N", 0.5, 0.5, 0.1713], ["N", 0.6667, 0.8333, 0.1713], ["N", 0.5, 0.0, 0.1713], ["N", 0.6667, 0.3333, 0.1713], ["N", 0.8333, 0.6667, 0.1713], ["N", 0.8333, 0.1667, 0.1713], ["Ga", 0.0, 0.5, 0.211], ["Ga", 0.1667, 0.8333, 0.211], ["Ga", 0.0, 0.0, 0.211], ["Ga", 0.1667, 0.3333, 0.211], ["Ga", 0.3333, 0.6667, 0.211], ["Ga", 0.3333, 0.1667, 0.211], ["Ga", 0.5, 0.5, 0.211], ["Ga", 0.6667, 0.8333, 0.211], ["Ga", 0.5, 0.0, 0.211], ["Ga", 0.6667, 0.3333, 0.211], ["Ga", 0.8333, 0.6667, 0.211], ["Ga", 0.8333, 0.1667, 0.211], ["N", 0.1667, 0.6667, 0.224], ["N", 0.3333, 1.0, 0.224], ["N", 0.1667, 0.1667, 0.224], ["N", 0.3333, 0.5, 0.224], ["N", 0.5, 0.8333, 0.224], ["N", 0.5, 0.3333, 0.224], ["N", 0.6667, 0.6667, 0.224], ["N", 0.8333, 1.0, 0.224], ["N", 0.6667, 0.1667, 0.224], ["N", 0.8333, 0.5, 0.224], ["N", 0.0, 0.8333, 0.224], ["N", 1.0, 0.3333, 0.224], ["H", 0.3333, 1.0, 0.2447], ["H", 0.1667, 0.1667, 0.2447], ["H", 0.3333, 0.5, 0.2447], ["H", 0.5, 0.8333, 0.2447], ["H", 0.6667, 0.6667, 0.2447], ["H", 0.6667, 0.1667, 0.2447], ["H", 0.8333, 0.5, 0.2447], ["H", 0.0, 0.8333, 0.2447], ["H", 1.0, 0.3333, 0.2447], ["La", 0.7096, 0.0636, 0.7579], ["Ca", 0.2802, 0.2885, 0.7613], ["O", 0.4706, 0.9161, 0.8566], ["O", 0.0205, 0.468, 0.9618], ["La", 0.202, 0.3048, 0.8873], ["O", 0.5332, 0.563, 0.6059], ["La", 0.9749, 0.1623, 0.8266], ["O", 0.9499, 0.5213, 0.9075], ["O", 0.3214, 0.4684, 0.7289], ["O", 0.7491, 0.2748, 0.6786], ["Ca", 0.171, 0.9783, 0.9379], ["O", 0.4576, 0.1853, 0.8458], ["O", 0.1092, 0.1128, 0.8573], ["La", 0.6116, 0.1528, 0.8152], ["O", 0.4496, 0.6819, 0.8218], ["La", 0.2992, 0.7664, 0.8112], ["O", 0.518, 0.9717, 0.6096], ["O", 0.0011, 0.4927, 0.7205], ["O", 0.3195, 0.5641, 0.9066], ["La", 0.9371, 0.846, 0.762], ["La", 0.9056, 0.7811, 0.6381], ["O", 0.506, 0.7927, 0.7173], ["La", 0.5928, 0.4005, 0.8692], ["La", 0.3333, 0.0009, 0.8768], ["Ca", 0.9389, 0.2872, 0.6987], ["O", 0.7032, 0.7966, 0.963], ["O", 0.0885, 0.7717, 0.9626], ["Ca", 0.6893, 0.8417, 0.8126], ["O", 0.3626, 0.7578, 0.6612], ["O", 0.7677, 0.1128, 0.9623], ["O", 0.1655, 0.2302, 0.7996], ["O", 0.7086, 0.3811, 0.9616], ["La", 0.8275, 0.3042, 0.6328], ["La", 0.1829, 0.6342, 0.9312], ["O", 0.307, 0.6369, 0.607], ["O", 0.5681, 0.1352, 0.7343], ["O", 0.7896, 0.0616, 0.7124], ["O", 0.2503, 0.1301, 0.7285], ["Ca", 0.7024, 0.0635, 0.8796], ["O", 0.3011, 0.8779, 0.9183], ["O", 0.1462, 0.8631, 0.8476], ["O", 0.7328, 0.8793, 0.86], ["O", 0.3703, 0.1128, 0.9648], ["O", 0.4729, 0.4732, 0.7807], ["La", 0.5126, 0.9743, 0.9412], ["Ca", 0.1494, 0.6452, 0.6348], ["O", 0.9242, 0.1883, 0.9052], ["La", 0.9681, 0.453, 0.8604], ["O", 0.2963, 0.8774, 0.7133], ["Ca", 0.0074, 0.5121, 0.7685], ["La", 0.3494, 0.0215, 0.6267], ["La", 0.5151, 0.7633, 0.6297], ["O", 0.8351, 0.8285, 0.5929], ["O", 0.9734, 0.4985, 0.608], ["La", 0.497, 0.7204, 0.8709], ["La", 0.2689, 0.6626, 0.704], ["O", 0.3742, 0.7173, 0.9625], ["La", 0.4592, 0.6507, 0.7587], ["Ca", 0.2293, 0.0758, 0.8181], ["O", 0.1276, 0.3801, 0.8501], ["La", 0.634, 0.3962, 0.763], ["O", 0.34, 0.3598, 0.6607], ["Ca", 0.3363, 0.443, 0.8207], ["Ca", 0.8426, 0.3057, 0.9338], ["O", 0.7196, 0.8359, 0.7615], ["La", 0.3448, 0.9988, 0.7556], ["La", 0.86, 0.6343, 0.9318], ["O", 0.0651, 0.5753, 0.8173], ["O", 0.9068, 0.1747, 0.6064], ["La", 0.1558, 0.9546, 0.6925], ["O", 0.3072, 0.1777, 0.9066], ["O", 0.9221, 0.8081, 0.7151], ["O", 0.1439, 0.8289, 0.609], ["O", 0.6296, 0.2956, 0.6084], ["O", 0.9563, 0.8523, 0.9123], ["O", 0.0499, 0.7271, 0.6688], ["La", 0.5534, 0.0533, 0.6932], ["O", 0.4387, 0.1924, 0.7849], ["O", 0.4913, 0.9487, 0.7853], ["La", 0.9521, 0.7021, 0.8188], ["O", 0.6018, 0.8742, 0.9137], ["O", 0.7676, 0.0629, 0.803], ["O", 0.915, 0.8921, 0.8134], ["O", 0.1545, 0.8871, 0.7864], ["La", 0.5371, 0.4075, 0.6358], ["La", 0.8533, 0.9857, 0.9322], ["O", 0.7615, 0.5464, 0.6527], ["O", 0.8648, 0.618, 0.7732], ["O", 0.3188, 0.2, 0.6083], ["O", 0.2546, 0.6525, 0.7694], ["O", 0.0375, 0.3513, 0.6579], ["O", 0.7718, 0.3007, 0.7783], ["O", 0.6397, 0.5295, 0.9126], ["O", 0.0663, 0.014, 0.6537], ["O", 0.4318, 0.4602, 0.8619], ["O", 0.3956, 0.0967, 0.6694], ["Ca", 0.5118, 0.6445, 0.9374], ["O", 0.6271, 0.4648, 0.7186], ["La", 0.8448, 0.5446, 0.696], ["La", 0.7227, 0.8321, 0.7032], ["La", 0.4968, 0.3072, 0.9364], ["O", 0.7093, 0.798, 0.6574], ["O", 0.4545, 0.4572, 0.9635], ["O", 0.7952, 0.2397, 0.8488], ["La", 0.1357, 0.2349, 0.6367], ["Ca", 0.9498, 0.8953, 0.8664], ["Ca", 0.3959, 0.3465, 0.7035], ["O", 0.5991, 0.1634, 0.912], ["O", 0.8029, 0.539, 0.8502], ["O", 0.0316, 0.0358, 0.9629]]}, "structure_after_r2scan": {"lattice_angstrom": [[9.567, 5.524, 0.0], [-9.567, 5.524, 0.0], [0.0, 0.0, 49.233]], "sites_fractional": [["Ga", 0.9946, 0.5049, 0.57], ["Ga", 0.1632, 0.8311, 0.5712], ["Ga", 0.9835, 0.9858, 0.5686], ["Ga", 0.1412, 0.3182, 0.5679], ["Ga", 0.3236, 0.6559, 0.5716], ["Ga", 0.3307, 0.1704, 0.572], ["Ga", 0.4961, 0.499, 0.5719], ["Ga", 0.6777, 0.8298, 0.5675], ["Ga", 0.5084, 0.9974, 0.5732], ["Ga", 0.6642, 0.3346, 0.5713], ["Ga", 0.8302, 0.6798, 0.5672], ["Ga", 0.8509, 0.1733, 0.5673], ["N", 0.1655, 0.668, 0.5571], ["N", 0.3376, 0.0014, 0.5597], ["N", 0.1567, 0.1572, 0.5578], ["N", 0.3217, 0.4868, 0.5583], ["N", 0.5014, 0.8259, 0.5592], ["N", 0.4969, 0.3328, 0.5576], ["N", 0.6574, 0.6589, 0.5546], ["N", 0.8302, 0.0017, 0.5543], ["N", 0.6738, 0.1678, 0.5588], ["N", 0.8274, 0.5067, 0.5576], ["N", 0.0043, 0.8339, 0.5549], ["N", 0.9974, 0.3453, 0.5534], ["Ga", 0.1663, 0.6669, 0.5177], ["Ga", 0.3341, 0.0002, 0.519], ["Ga", 0.1662, 0.1653, 0.5175], ["Ga", 0.3323, 0.4985, 0.5182], ["Ga", 0.4997, 0.8322, 0.5184], ["Ga", 0.4997, 0.3337, 0.5181], ["Ga", 0.665, 0.6649, 0.516], ["Ga", 0.833, 0.0003, 0.5156], ["Ga", 0.6672, 0.1665, 0.5183], ["Ga", 0.8324, 0.5005, 0.5177], ["Ga", 0.0016, 0.8334, 0.5162], ["Ga", 0.0003, 0.3356, 0.5153], ["N", 0.0, 0.5, 0.5041], ["N", 0.1667, 0.8333, 0.5041], ["N", 0.0, 0.0, 0.5041], ["N", 0.1667, 0.3333, 0.5041], ["N", 0.3333, 0.6667, 0.5041], ["N", 0.3333, 0.1667, 0.5041], ["N", 0.5, 0.5, 0.5041], ["N", 0.6667, 0.8333, 0.5041], ["N", 0.5, 0.0, 0.5041], ["N", 0.6667, 0.3333, 0.5041], ["N", 0.8333, 0.6667, 0.5041], ["N", 0.8333, 0.1667, 0.5041], ["Ga", 0.0, 0.5, 0.4644], ["Ga", 0.1667, 0.8333, 0.4644], ["Ga", 0.0, 0.0, 0.4644], ["Ga", 0.1667, 0.3333, 0.4644], ["Ga", 0.3333, 0.6667, 0.4644], ["Ga", 0.3333, 0.1667, 0.4644], ["Ga", 0.5, 0.5, 0.4644], ["Ga", 0.6667, 0.8333, 0.4644], ["Ga", 0.5, 0.0, 0.4644], ["Ga", 0.6667, 0.3333, 0.4644], ["Ga", 0.8333, 0.6667, 0.4644], ["Ga", 0.8333, 0.1667, 0.4644], ["N", 0.1667, 0.6667, 0.4514], ["N", 0.3333, 1.0, 0.4514], ["N", 0.1667, 0.1667, 0.4514], ["N", 0.3333, 0.5, 0.4514], ["N", 0.5, 0.8333, 0.4514], ["N", 0.5, 0.3333, 0.4514], ["N", 0.6667, 0.6667, 0.4514], ["N", 0.8333, 1.0, 0.4514], ["N", 0.6667, 0.1667, 0.4514], ["N", 0.8333, 0.5, 0.4514], ["N", 0.0, 0.8333, 0.4514], ["N", 1.0, 0.3333, 0.4514], ["Ga", 0.1667, 0.6667, 0.4116], ["Ga", 0.3333, 1.0, 0.4116], ["Ga", 0.1667, 0.1667, 0.4116], ["Ga", 0.3333, 0.5, 0.4116], ["Ga", 0.5, 0.8333, 0.4116], ["Ga", 0.5, 0.3333, 0.4116], ["Ga", 0.6667, 0.6667, 0.4116], ["Ga", 0.8333, 1.0, 0.4116], ["Ga", 0.6667, 0.1667, 0.4116], ["Ga", 0.8333, 0.5, 0.4116], ["Ga", 0.0, 0.8333, 0.4116], ["Ga", 1.0, 0.3333, 0.4116], ["N", 0.0, 0.5, 0.3986], ["N", 0.1667, 0.8333, 0.3986], ["N", 0.0, 0.0, 0.3986], ["N", 0.1667, 0.3333, 0.3986], ["N", 0.3333, 0.6667, 0.3986], ["N", 0.3333, 0.1667, 0.3986], ["N", 0.5, 0.5, 0.3986], ["N", 0.6667, 0.8333, 0.3986], ["N", 0.5, 0.0, 0.3986], ["N", 0.6667, 0.3333, 0.3986], ["N", 0.8333, 0.6667, 0.3986], ["N", 0.8333, 0.1667, 0.3986], ["Ga", 0.0, 0.5, 0.3589], ["Ga", 0.1667, 0.8333, 0.3589], ["Ga", 0.0, 0.0, 0.3589], ["Ga", 0.1667, 0.3333, 0.3589], ["Ga", 0.3333, 0.6667, 0.3589], ["Ga", 0.3333, 0.1667, 0.3589], ["Ga", 0.5, 0.5, 0.3589], ["Ga", 0.6667, 0.8333, 0.3589], ["Ga", 0.5, 0.0, 0.3589], ["Ga", 0.6667, 0.3333, 0.3589], ["Ga", 0.8333, 0.6667, 0.3589], ["Ga", 0.8333, 0.1667, 0.3589], ["N", 0.1667, 0.6667, 0.3459], ["N", 0.3333, 1.0, 0.3459], ["N", 0.1667, 0.1667, 0.3459], ["N", 0.3333, 0.5, 0.3459], ["N", 0.5, 0.8333, 0.3459], ["N", 0.5, 0.3333, 0.3459], ["N", 0.6667, 0.6667, 0.3459], ["N", 0.8333, 1.0, 0.3459], ["N", 0.6667, 0.1667, 0.3459], ["N", 0.8333, 0.5, 0.3459], ["N", 0.0, 0.8333, 0.3459], ["N", 1.0, 0.3333, 0.3459], ["H", 0.3333, 1.0, 0.3252], ["H", 0.1667, 0.1667, 0.3252], ["H", 0.3333, 0.5, 0.3252], ["H", 0.5, 0.8333, 0.3252], ["H", 0.6667, 0.6667, 0.3252], ["H", 0.6667, 0.1667, 0.3252], ["H", 0.8333, 0.5, 0.3252], ["H", 0.0, 0.8333, 0.3252], ["H", 1.0, 0.3333, 0.3252], ["Ga", 0.0068, 0.4978, 0.9976], ["Ga", 0.1537, 0.8229, 0.9974], ["Ga", 0.0032, 0.0074, 0.9985], ["Ga", 0.1673, 0.3333, 0.0049], ["Ga", 0.3384, 0.6766, 0.9982], ["Ga", 0.3409, 0.1616, 0.999], ["Ga", 0.4932, 0.4945, 0.999], ["Ga", 0.677, 0.8299, 0.9975], ["Ga", 0.4996, 0.9991, 0.0087], ["Ga", 0.6735, 0.3443, 0.9978], ["Ga", 0.834, 0.667, 0.0066], ["Ga", 0.8243, 0.1592, 0.9977], ["N", 0.1681, 0.6666, 0.0124], ["N", 0.3251, 0.9881, 0.0136], ["N", 0.1763, 0.1697, 0.0129], ["N", 0.3312, 0.5054, 0.0129], ["N", 0.5111, 0.8356, 0.0132], ["N", 0.5024, 0.3326, 0.0126], ["N", 0.6622, 0.6591, 0.0135], ["N", 0.8342, 0.0001, 0.0126], ["N", 0.6656, 0.1727, 0.0131], ["N", 0.843, 0.5032, 0.0133], ["N", 0.9986, 0.8387, 0.0135], ["N", 0.9948, 0.3249, 0.0125], ["Ga", 0.1668, 0.6668, 0.0517], ["Ga", 0.3296, 0.9982, 0.0533], ["Ga", 0.168, 0.1661, 0.0527], ["Ga", 0.3339, 0.5019, 0.0528], ["Ga", 0.5016, 0.8311, 0.0531], ["Ga", 0.5006, 0.3334, 0.0519], ["Ga", 0.6646, 0.6658, 0.0531], ["Ga", 0.8333, 0.0, 0.0518], ["Ga", 0.6692, 0.1702, 0.053], ["Ga", 0.8349, 0.499, 0.053], ["Ga", 0.0016, 0.8359, 0.053], ["Ga", 0.9981, 0.3322, 0.0525], ["N", 0.0, 0.5, 0.0658], ["N", 0.1667, 0.8333, 0.0658], ["N", 0.0, 0.0, 0.0658], ["N", 0.1667, 0.3333, 0.0658], ["N", 0.3333, 0.6667, 0.0658], ["N", 0.3333, 0.1667, 0.0658], ["N", 0.5, 0.5, 0.0658], ["N", 0.6667, 0.8333, 0.0658], ["N", 0.5, 0.0, 0.0658], ["N", 0.6667, 0.3333, 0.0658], ["N", 0.8333, 0.6667, 0.0658], ["N", 0.8333, 0.1667, 0.0658], ["Ga", 0.0, 0.5, 0.1055], ["Ga", 0.1667, 0.8333, 0.1055], ["Ga", 0.0, 0.0, 0.1055], ["Ga", 0.1667, 0.3333, 0.1055], ["Ga", 0.3333, 0.6667, 0.1055], ["Ga", 0.3333, 0.1667, 0.1055], ["Ga", 0.5, 0.5, 0.1055], ["Ga", 0.6667, 0.8333, 0.1055], ["Ga", 0.5, 0.0, 0.1055], ["Ga", 0.6667, 0.3333, 0.1055], ["Ga", 0.8333, 0.6667, 0.1055], ["Ga", 0.8333, 0.1667, 0.1055], ["N", 0.1667, 0.6667, 0.1185], ["N", 0.3333, 1.0, 0.1185], ["N", 0.1667, 0.1667, 0.1185], ["N", 0.3333, 0.5, 0.1185], ["N", 0.5, 0.8333, 0.1185], ["N", 0.5, 0.3333, 0.1185], ["N", 0.6667, 0.6667, 0.1185], ["N", 0.8333, 1.0, 0.1185], ["N", 0.6667, 0.1667, 0.1185], ["N", 0.8333, 0.5, 0.1185], ["N", 0.0, 0.8333, 0.1185], ["N", 1.0, 0.3333, 0.1185], ["Ga", 0.1667, 0.6667, 0.1583], ["Ga", 0.3333, 1.0, 0.1583], ["Ga", 0.1667, 0.1667, 0.1583], ["Ga", 0.3333, 0.5, 0.1583], ["Ga", 0.5, 0.8333, 0.1583], ["Ga", 0.5, 0.3333, 0.1583], ["Ga", 0.6667, 0.6667, 0.1583], ["Ga", 0.8333, 1.0, 0.1583], ["Ga", 0.6667, 0.1667, 0.1583], ["Ga", 0.8333, 0.5, 0.1583], ["Ga", 0.0, 0.8333, 0.1583], ["Ga", 1.0, 0.3333, 0.1583], ["N", 0.0, 0.5, 0.1713], ["N", 0.1667, 0.8333, 0.1713], ["N", 0.0, 0.0, 0.1713], ["N", 0.1667, 0.3333, 0.1713], ["N", 0.3333, 0.6667, 0.1713], ["N", 0.3333, 0.1667, 0.1713], ["N", 0.5, 0.5, 0.1713], ["N", 0.6667, 0.8333, 0.1713], ["N", 0.5, 0.0, 0.1713], ["N", 0.6667, 0.3333, 0.1713], ["N", 0.8333, 0.6667, 0.1713], ["N", 0.8333, 0.1667, 0.1713], ["Ga", 0.0, 0.5, 0.211], ["Ga", 0.1667, 0.8333, 0.211], ["Ga", 0.0, 0.0, 0.211], ["Ga", 0.1667, 0.3333, 0.211], ["Ga", 0.3333, 0.6667, 0.211], ["Ga", 0.3333, 0.1667, 0.211], ["Ga", 0.5, 0.5, 0.211], ["Ga", 0.6667, 0.8333, 0.211], ["Ga", 0.5, 0.0, 0.211], ["Ga", 0.6667, 0.3333, 0.211], ["Ga", 0.8333, 0.6667, 0.211], ["Ga", 0.8333, 0.1667, 0.211], ["N", 0.1667, 0.6667, 0.224], ["N", 0.3333, 1.0, 0.224], ["N", 0.1667, 0.1667, 0.224], ["N", 0.3333, 0.5, 0.224], ["N", 0.5, 0.8333, 0.224], ["N", 0.5, 0.3333, 0.224], ["N", 0.6667, 0.6667, 0.224], ["N", 0.8333, 1.0, 0.224], ["N", 0.6667, 0.1667, 0.224], ["N", 0.8333, 0.5, 0.224], ["N", 0.0, 0.8333, 0.224], ["N", 1.0, 0.3333, 0.224], ["H", 0.3333, 1.0, 0.2447], ["H", 0.1667, 0.1667, 0.2447], ["H", 0.3333, 0.5, 0.2447], ["H", 0.5, 0.8333, 0.2447], ["H", 0.6667, 0.6667, 0.2447], ["H", 0.6667, 0.1667, 0.2447], ["H", 0.8333, 0.5, 0.2447], ["H", 0.0, 0.8333, 0.2447], ["H", 1.0, 0.3333, 0.2447], ["La", 0.7182, 0.1309, 0.7585], ["Ca", 0.2832, 0.3485, 0.7611], ["O", 0.4861, 0.9801, 0.8555], ["O", 0.031, 0.4767, 0.9622], ["La", 0.1844, 0.3292, 0.8894], ["O", 0.5284, 0.5429, 0.6078], ["La", 0.9811, 0.2076, 0.8273], ["O", 0.9513, 0.5516, 0.9089], ["O", 0.3221, 0.5368, 0.7277], ["O", 0.7375, 0.2968, 0.6694], ["Ca", 0.1691, 0.0005, 0.937], ["O", 0.4592, 0.2435, 0.8464], ["O", 0.1079, 0.1455, 0.858], ["La", 0.6145, 0.2073, 0.8165], ["O", 0.4451, 0.7358, 0.8207], ["La", 0.3033, 0.8255, 0.8101], ["O", 0.5159, 0.9839, 0.6104], ["O", 0.0033, 0.5482, 0.7183], ["O", 0.3139, 0.5892, 0.9068], ["La", 0.9375, 0.9092, 0.7619], ["La", 0.9016, 0.8286, 0.6395], ["O", 0.5152, 0.8616, 0.7162], ["La", 0.6085, 0.4643, 0.867], ["La", 0.3368, 0.048, 0.8754], ["Ca", 0.932, 0.3439, 0.6947], ["O", 0.7102, 0.801, 0.9624], ["O", 0.0894, 0.7886, 0.9623], ["Ca", 0.6872, 0.8976, 0.8127], ["O", 0.3306, 0.7586, 0.6608], ["O", 0.768, 0.1298, 0.9623], ["O", 0.1672, 0.2863, 0.7994], ["O", 0.7082, 0.3975, 0.9623], ["La", 0.8256, 0.2756, 0.6286], ["La", 0.181, 0.658, 0.9313], ["O", 0.2954, 0.6297, 0.608], ["O", 0.5765, 0.2012, 0.7341], ["O", 0.8014, 0.1313, 0.7131], ["O", 0.262, 0.2, 0.727], ["Ca", 0.7064, 0.1125, 0.8794], ["O", 0.2992, 0.9028, 0.9162], ["O", 0.1783, 0.9123, 0.842], ["O", 0.7296, 0.9261, 0.8606], ["O", 0.3712, 0.1258, 0.9641], ["O", 0.4735, 0.5346, 0.78], ["La", 0.5054, 0.9979, 0.9404], ["Ca", 0.1248, 0.6317, 0.6348], ["O", 0.9331, 0.2168, 0.9059], ["La", 0.9785, 0.5122, 0.8594], ["O", 0.3053, 0.945, 0.7118], ["Ca", 0.0094, 0.5658, 0.7673], ["La", 0.3325, 0.9974, 0.6299], ["La", 0.4805, 0.7065, 0.6376], ["O", 0.8335, 0.8339, 0.5928], ["O", 0.9652, 0.4784, 0.6061], ["La", 0.4938, 0.767, 0.8705], ["La", 0.259, 0.7151, 0.707], ["O", 0.3742, 0.7364, 0.963], ["La", 0.4657, 0.7154, 0.7582], ["Ca", 0.2413, 0.1353, 0.817], ["O", 0.129, 0.4224, 0.852], ["La", 0.6338, 0.4508, 0.7629], ["O", 0.3763, 0.4385, 0.659], ["Ca", 0.3407, 0.4994, 0.8206], ["Ca", 0.8461, 0.3321, 0.9343], ["O", 0.721, 0.9004, 0.7617], ["La", 0.35, 0.0598, 0.755], ["La", 0.8545, 0.667, 0.9308], ["O", 0.068, 0.6225, 0.8151], ["O", 0.9843, 0.2054, 0.5976], ["La", 0.1626, 0.0209, 0.6925], ["O", 0.2996, 0.206, 0.9083], ["O", 0.9266, 0.8716, 0.7146], ["O", 0.1305, 0.8226, 0.6082], ["O", 0.6566, 0.3207, 0.6082], ["O", 0.9526, 0.8809, 0.911], ["O", 0.0549, 0.7894, 0.6694], ["La", 0.5507, 0.1019, 0.6938], ["O", 0.4343, 0.2518, 0.7846], ["O", 0.4964, 0.0115, 0.7852], ["La", 0.9655, 0.761, 0.816], ["O", 0.6017, 0.8986, 0.9146], ["O", 0.7721, 0.1221, 0.8049], ["O", 0.9107, 0.9415, 0.8145], ["O", 0.151, 0.953, 0.7841], ["La", 0.5612, 0.3991, 0.641], ["La", 0.8487, 0.008, 0.9318], ["O", 0.7544, 0.6039, 0.6571], ["O", 0.8724, 0.6772, 0.7707], ["O", 0.3207, 0.1875, 0.6091], ["O", 0.2572, 0.7243, 0.765], ["O", 0.0372, 0.3746, 0.6544], ["O", 0.7743, 0.3597, 0.7791], ["O", 0.6334, 0.5531, 0.913], ["O", 0.0678, 0.0663, 0.6538], ["O", 0.462, 0.538, 0.859], ["O", 0.4036, 0.1512, 0.6663], ["Ca", 0.5072, 0.6614, 0.9366], ["O", 0.6298, 0.5268, 0.7194], ["La", 0.8575, 0.6288, 0.6992], ["La", 0.7321, 0.9042, 0.7025], ["La", 0.4979, 0.328, 0.9356], ["O", 0.7078, 0.857, 0.6571], ["O", 0.4511, 0.473, 0.9635], ["O", 0.789, 0.3052, 0.8519], ["La", 0.1728, 0.2839, 0.6357], ["Ca", 0.932, 0.9226, 0.8652], ["Ca", 0.4052, 0.4219, 0.7036], ["O", 0.601, 0.1907, 0.913], ["O", 0.8304, 0.6249, 0.8527], ["O", 0.0279, 0.0504, 0.963]]}, "definitions": "The barrier for holes is the channel's valence edge less the insulator's, and that for electrons is the insulator's conduction edge less the channel's. By our own rule, the glass's valence edge passes over one filled level for every 20 anions, which in oxides usually puts it 0.2 to 0.7 eV under the highest, and with nitrogen can put it further. Its conduction edge passes over up to as many empty levels that are spread over fewer than ten atoms.", "run_times": ["r²SCAN and HSE06 on the channel's crystal (4 atoms): 11 s on 16 vCPUs (Intel Xeon).", "melt, quench and vibrations of the glass with PET-MAD, 6 runs (94 atoms): 1,163 to 2,725 s each on 4 vCPUs (AMD EPYC, Intel Xeon).", "r²SCAN relaxation of the glass in the DFT code, 6 runs (94 atoms): 136 to 873 s each on 16 vCPUs (AMD EPYC, Intel Xeon).", "levels of the glass in the DFT code, once with HSE06 and twice with dielectric-dependent PBE0, 6 runs (94 atoms): 455 to 808 s each on 16 vCPUs (AMD EPYC, Intel Xeon).", "melt and quench of the insulator on the channel with PET-MAD, 10 runs (278 atoms): 1,250 to 2,015 s each on 16 vCPUs (AMD EPYC).", "r²SCAN relaxation of the stack in the DFT code, 10 runs (368 atoms): 431 to 1,624 s each on 16 vCPUs (AMD EPYC, Intel Xeon)."]}